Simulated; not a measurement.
{"formula": "Rb2PbF4", "space_group": "Pbam", "property": "electric field gradients and quadrupole couplings", "method": {"name": "r²SCAN", "program": "dft", "known_error": "In our tests on 74 crystals, 83 quadrupole couplings of various elements lay typically 10% from the measured ones, and within 25% four times in five, though small ones can be far off."}, "notes": ["The gradients are for atoms at rest. Vzz is the tensor's principal value of largest size. A coupling is the size of eQVzz/h, for the isotope's tabulated quadrupole moment Q (Stone, IAEA, INDC(NDS)-0833, 2021). A site's number counts its element's sites in the structure's order.", "Spin–orbit coupling is left out, which can move the gradients at and beside Pb. In our tests it moved some heavy elements' by next to nothing, and Bi's in Bi₂Se₃ by over half.", "We haven't compared a gradient at Pb with measurement, so the known error doesn't cover it.", "The remaining notes are on the crystal's structure and ground state.", "Without spin–orbit coupling, the gap in r²SCAN of a halide of Tl or Pb is typically about 10% too narrow.", "With spin–orbit coupling a gap in r²SCAN is usually too narrow, so it needn't be nearer the real one than the gap without."], "caution": "Some of these results are doubtful; see the notes after them.", "values": {"sites": {"Rb": {"Vzz_1e21_V_per_m2": -3.58, "asymmetry": 0.88, "Vzz_axis": "at 47° to its shortest bond (to F)", "isotope": "87Rb", "quadrupole_coupling_size_MHz": 11.5, "highest_NQR_line_MHz": 6.47}, "Pb": {"Vzz_1e21_V_per_m2": 16.6, "asymmetry": 0.61}, "F1": {"Vzz_1e21_V_per_m2": 2.33, "asymmetry": 0.81}, "F2": {"Vzz_1e21_V_per_m2": 2.44, "asymmetry": 0.17}}}, "structure": {"cell": {"a": 6.813, "b": 11.238, "c": 3.921}, "sites": [["Rb", "4g", 0.064, 0.3189, 0], ["Pb", "2b", 0, 0, 0.5], ["F", "4g", 0.2162, 0.046, 0], ["F", "4h", 0.1456, 0.8044, 0.5]], "relaxed_in": "r²SCAN", "starting_structure": "a calculated one from the Alexandria database"}, "ground_state": {"method": "r²SCAN", "program": "dft", "energy_above_hull_meV_per_atom": 20, "magnetic_order": "none"}, "notes_on_the_results": {"notes": ["Where the asymmetry is near 1, Vzz's sign and axis say little."]}, "run_times": {"this_property": ["r²SCAN single point with electric field gradients (14 atoms, 120 k-points): 38 s on 4 vCPUs (Intel Xeon)."]}}